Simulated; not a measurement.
{"formula": "SrSO4", "space_group": "Pnma", "property": "relaxed structure and ground state", "method": {"name": "r²SCAN+D4", "program": "dft", "in_general": "The crystal is relaxed with density functional theory in a plane-wave PAW code, using r²SCAN+D4, with spin. That is r²SCAN, a meta-GGA functional, with the D4 correction for dispersion forces. DFT starts from a learned potential's guess (PET-MAD or PET-OMat) where that lies near the starting structure, and from the starting structure too where the guess goes far. A few collinear magnetic orders are tried wherever a moment survives, and the relaxation keeps the starting symmetry unless such an order lowers it. All this is at 0 K, for perfectly ordered crystals, without zero-point energy, spin–orbit coupling or a Hubbard U. D4 adds an attraction between pairs of atoms, whose strength goes by their elements, their numbers of neighbours and their estimated charges, and a term for triples. For many elements the pairs' strength can change abruptly with the number of neighbours, which put steps of up to 40 meV per atom in the energies of their measured crystals as we scaled the cells. Such steps turned up with Be, Na, Mg, K, Ca, Cr, Mn, Fe, Co, Ni, Rb, Sr, Tc, Ru, Pd, In, Sn, Cs, Ba, Eu, Re, Os, Tl and Pb, though seldom with some of them. Smaller ones, of up to about 7 meV per atom, also turned up with some of the other elements, most often Mo and W."}, "notes": ["The dispersion term of r²SCAN+D4 can change abruptly with an atom's number of neighbours. As we scaled measured crystals' cells, this put steps of up to 14 meV per atom in the energies of some with Sr. We didn't check this crystal or its elements' references for such a step. One could make its cell and energy wrong."], "values": {"volume_Å3_per_atom": 12.68, "density_g_per_cm3": 4.01, "formation_energy_eV_per_atom": -2.466, "band_gap_eV": 7.06, "least_direct_gap_eV": 7.12, "magnetic_order": "none"}, "structure": {"cell": {"a": 8.331, "b": 5.327, "c": 6.858}, "sites": [["Sr", "4c", 0.1835, 0.25, 0.1574], ["S", "4c", 0.0634, 0.25, 0.6845], ["O", "4c", 0.1966, 0.25, 0.5425], ["O", "4c", 0.406, 0.25, 0.9102], ["O", "8d", 0.0784, 0.024, 0.8112]], "relaxed_in": "r²SCAN+D4", "starting_structure": "a measured one from the Crystallography Open Database", "before_relaxation": {"space_group": "Pnma", "cell": {"a": 8.355, "b": 5.346, "c": 6.867}, "sites": [["Sr", "4c", 0.1839, 0.25, 0.1582], ["S", "4c", 0.062, 0.25, 0.685], ["O", "4c", 0.1929, 0.25, 0.5418], ["O", "4c", 0.4048, 0.25, 0.9077], ["O", "8d", 0.0778, 0.0256, 0.8107]]}}, "measured": ["Measured at an unlisted temperature: a = 8.355 Å, b = 5.346 Å and c = 6.867 Å (Jacobsen et al., The Canadian Mineralogist 36, 1053, 1998; COD 9004483). The relaxed volume is 0.8% smaller. In the measured cell, the relaxed fractional coordinates put every atom within 0.04 Å of its measured place."], "notes_on_the_results": {"notes": ["Relaxed SrSO₄: space group Pnma, 24 atoms in the primitive cell, 12.68 Å³ per atom, 4.01 g/cm³", "Neighbours: Sr has 10 O at 2.51 to 2.95 Å [2 more O at 3.26 Å]. S has 4 O (1 at 1.46, 1 at 1.48 and 2 at 1.49 Å). O1 has 1 S at 1.48 Å and 3 Sr (1 at 2.64 and 2 at 2.95 Å). O2 has 1 S at 1.46 Å and 1 Sr at 2.51 Å. O3 has 1 S at 1.49 Å and 3 Sr (1 at 2.63, 1 at 2.68 and 1 at 2.80 Å).", "Formation energy: −2.466 eV per atom, from fcc Sr (space group Fm-3m, ferromagnetic in r²SCAN+D4, unlike the real metal; the moments lower it by about 8 meV per atom), orthorhombic S₈ (space group Fddd) and O₂ molecules.", "Magnetism: no moments survive from a start with parallel spins.", "Band gap (r²SCAN+D4): 7.06 eV, indirect, from a point near k = (0, 0, 0.3) to Γ. At their nearest, the two edges' k-points lie 0.27 Å⁻¹ apart. The least direct gap is 7.12 eV, at Γ. Here k is in the reciprocal axes of the conventional cell."]}, "run_times": {"this_calculation": ["r²SCAN+D4 single point, 2 runs (24 atoms): 14 s (120 k-points) and 26 s (36 k-points, spin-polarised) on 4 vCPUs (Intel Xeon).", "r²SCAN+D4 relaxation (24 atoms, 36 k-points, 7 steps): 23 s on 16 vCPUs (Intel Xeon).", "r²SCAN+D4 single point with band energies (24 atoms, 36 k-points, bands at 73 k-points): 37 s on 16 vCPUs (Intel Xeon).", "r²SCAN+D4 single point with band energies (24 atoms, 36 k-points, bands at 21 k-points): 15 s on 4 vCPUs (Intel Xeon).", "Together these used 20 vCPU-minutes."]}}